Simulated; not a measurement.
{"formula": "RbLiMo3O10", "space_group": "Pnma", "property": "barrier to an ion's migration", "of": {"ion": "Li", "charge": 1, "mechanism": "vacancy", "path": "the easiest"}, "method": {"name": "r²SCAN in a supercell, on paths from nudged elastic bands in the learned potential PET-MAD", "program": "The DFT code, with UPET 0.3.1 and ASE 3.30 for the paths", "known_error": ""}, "notes": ["The barrier is the least energy, above the lowest form of one isolated vacancy, at which the hops that were found join into an endless path. The energy to make the vacancy, its binding to other defects, and zero-point motion are left out.", "The supercell has 120 atoms and repeats every 11.5 Å, with the crystal's lattice held. The vacancy is made by removing Li⁺, against a uniform background charge, so no polaron goes with it.", "The potential's own figures and the size corrections come from structures that the learned potential PET-MAD relaxed and DFT didn't. The potential was trained on r²SCAN, and has no notion of charge.", "Each energy has its own size correction, for the strain between the defect and its periodic copies, which the potential finds in a cell of 240 atoms.", "The search follows a limited number of forms and hops, and can miss a lower path.", "Fixed settings of the search for hops, unless a run says otherwise: BFGS relaxes the defect's forms to 0.015 eV/Å or for 150 steps, whichever comes first. Each hop is first relaxed halfway along, in up to 5 of the roomiest ways past the atoms in between. Only hops that may bear on a barrier, and a few more, get a band, by one of those ways. Another way gets one only if its middle lies below that band's top, so a lower way can be missed. A band starts with 5 to 9 images between its ends, and has springs of 1 eV/Å² and the improved tangent. FIRE moves it to 0.3 eV/Å or for 25 steps, and then, with its top image climbing and looser limits for the others, to 0.04 eV/Å or for 80 steps. A band that passes a resting place is split there. A top image that hasn't settled is then moved on its own, by BFGS. A hop is given up if its ends relax to other places, if over 0.12 eV/Å is left on its top image, or if an atom jumps over 2.2 Å between images. In a larger cell BFGS relaxes each form and saddle to 0.01 eV/Å or for 110 steps, with a saddle kept from moving along its unstable mode, or along its band if none is found. It counts as lost there if its fastest atom's distance to one of its 4 nearest neighbours changes by over 0.3 Å. Any band still running 120 minutes into the search is stopped, and so is any relaxation at 180 minutes.", "Fixed settings of the denser bands in PET-MAD: up to 12 hops that still have no saddle, and may decide the easiest path or the barrier that was asked for, get such bands from two starts, and keep the lower. Those have 7 to 35 images between their ends, whatever number the run has set, and springs of 5 eV/Å². FIRE moves them whole for up to 250 steps, and only then do their top images climb, by BFGS. They are given up 220 minutes into the search, and in this potential the search's other two limits on time are 180 minutes longer than usual.", "Fixed settings of DFT's correction of a hop: it takes up to 10 quasi-Newton steps, which start from the potential's force constants and move no atom over 0.2 Å. They end once the next is predicted to change the energy by under 0.02 eV, or 0.06 after the last that is allowed, and that change is added. A saddle whose first forces reach 0.15 eV/Å (rms) is also tested by a step off it, if any step is left.", "The remaining notes are on the crystal's structure and ground state.", "In a wide-gap oxide of Ti, V, Nb, Ta, Mo or W, the gap in r²SCAN is typically 0 to 15% below the measured edge of absorption, by our tests."], "structure": {"cell": {"a": 8.643, "b": 7.542, "c": 13.705}, "sites": [["Rb", "4c", 0.0966, 0.25, 0.0979], ["Li", "4c", 0.0605, 0.25, 0.8489], ["Mo", "4c", 0.1745, 0.25, 0.5993], ["Mo", "8d", 0.1318, 0.0016, 0.3977], ["O", "4c", 0.1299, 0.25, 0.4339], ["O", "4c", 0.1558, 0.25, 0.7236], ["O", "4c", 0.372, 0.25, 0.5766], ["O", "4c", 0.418, 0.25, 0.9111], ["O", "8d", 0.1008, 0.0323, 0.2765], ["O", "8d", 0.1142, 0.0132, 0.5657], ["O", "8d", 0.1723, 0.0428, 0.9087]], "relaxed_in": "r²SCAN", "starting_structure": "a measured one from the Crystallography Open Database"}, "values": {"barrier_eV": 1.18, "path_crosses_the_crystal": "along b", "hops_calculated_in_DFT": [{"between": "two Li sites", "length_Å": 5.7, "saddle_above_the_lowest_form_eV": 1.18}, {"between": "two Li sites", "length_Å": 5.1, "direction": "in the ac plane", "saddle_above_the_lowest_form_eV": 1.36}], "neighbours_of_the_moving_ion": {"at_the_limiting_saddle": "4 O at 1.90 to 2.20 Å", "nearest_other_atom_there": "Rb at 2.89 Å", "nearest_O_there_had_they_not_moved": "1.95 to 2.43 Å", "nearest_O_when_it_is_on_its_lattice_site": "4 at 1.90 to 2.01 Å"}, "size_correction_in_the_barrier_eV": 0.01, "by_the_learned_potential_alone": {"barrier_eV": 1.16, "energies_along_the_limiting_hop_without_size_correction_eV": [0.0, 0.14, 0.73, 1.06, 1.14, 1.16, 1.06, 1.07, 0.46, 0.1, 0.0], "limiting_hop_bows_by_Å": 0.8}}, "ground_state": {"method": "r²SCAN", "program": "dft", "energy_above_hull_meV_per_atom": 0, "magnetic_order": "none"}, "notes_on_the_results": {"notes": ["For the vacancy, DFT's energy is that of a structure which the potential relaxed and DFT didn't, since DFT's forces on it were already small.", "On the potential's vacancy and saddle, r²SCAN found forces of 0.08 eV/Å (rms). Relaxing the saddle in r²SCAN moved atoms by up to 0.05 Å. That took 1 step for the saddle.", "Of 3 candidate hops, the potential has a finished band for each. With no correction for the cell's size, it has the limiting hop's top at 1.16 eV. The lowest hop that this calculation left to the potential is one of 7.54 Å along b, with its top at 1.53 eV.", "Joining hops into one network in all three directions takes 1.36 eV, by a calculation that rests partly on structures which only the potential relaxed.", "In the supercell the potential has 1.16 eV for the saddle that limits its own easiest path, and on the same structures, with no atom moved, a second potential, PET-OMat, has 1.20 eV."]}, "run_times": {"this_property": ["The learned potential PET-MAD, relaxations and nudged elastic bands for a vacancy's hops, then single points of the smaller cell in PET-OMat (119 atoms, at least 3 paths, minima and saddles relaxed again with 239 atoms): 16 min on 16 vCPUs (AMD EPYC).", "The learned potential PET-MAD, finite-difference Hessian to precondition DFT's steps, 3 runs (119 atoms): 2.3 to 3.2 min each on 4 vCPUs, summing to 7.8 min.", "r²SCAN single point, 5 runs (119 atoms, 1 k-point, charged cell): 9 to 16 s each on 16 vCPUs (AMD EPYC), summing to 66 s.", "Together these used 5.2 vCPU-hours."]}}